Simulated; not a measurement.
{"formula": "TlAgBe2Cl6", "space_group": "C2/c", "property": "relaxed structure and formation energy", "method": {"name": "r²SCAN", "program": "our DFT code", "known_error": "On oxides and halides in our tests, it missed measured formation enthalpies by 0.07 eV per atom and volumes by 1% on average. Its competing phases and elements may have used any of our builds. Put on one zero, their energies agreed within 0.13 meV per atom in nine of ten, but about one magnetic run in fifty ended in another state."}, "notes": ["A learned potential took the relaxation's first steps, and DFT finished it. No distortion of lower symmetry was looked for, except any that an order of spins or orbitals brings, so the crystal may be unstable against one.", "The values with spin–orbit coupling rest on a further run, with no atom moved. All the others leave it out. In our tests on six compounds, our DFT code and VASP differed by 0.01 eV per atom on average in the coupling's effect on the formation energy.", "The hull is built from a list of measured and predicted phases of these elements, in the same method. Most of those were relaxed by a learned potential and then loosely by DFT, which in a few left the potential's cell as it was.", "In our tests the cohesive energies of 22 transition metals missed by 0.4 eV per atom on average, and a compound carries its elements' errors in proportion.", "Without spin–orbit coupling, which lowers free atoms of Tl, Pb, Bi and Po, the cohesive energy is too high.", "A label such as Cl1 counts that element's sites, in the structure's order.", "The formation energy is relative to hcp Tl, fcc Ag, hcp Be and Cl₂ molecules.", "Our list of phases has no other structure of this formula, so none was compared.", "r²SCAN puts Cu's and Ag's filled d levels too high, so such a compound's gap is typically 1 to 2 eV too narrow, and can close.", "With spin–orbit coupling a gap in r²SCAN is usually too narrow, so it needn't be nearer the real one than the gap without."], "values": {"formation_energy_eV_per_atom": -1.353, "energy_above_hull_meV_per_atom": 24, "cohesive_energy_eV_per_atom": 3.39, "band_gap_eV": 4.31, "gap_is_direct": false, "least_direct_gap_eV": 4.38, "density_g_per_cm3": 3.89, "volume_Å3_per_atom": 23.19, "magnetic_order": "none", "formation_energy_with_spin_orbit_eV_per_atom": -1.333, "band_gap_with_spin_orbit_eV": 4.02, "least_direct_gap_with_spin_orbit_eV": 4.07, "dimensions_of_bonding": 3, "is_polar": false, "nearest_neighbours_Å": {"Be–Cl": 1.98, "Ag–Cl": 2.69, "Tl–Cl": 3.19}, "neighbours": {"Tl": "8 Cl at 3.19 to 3.41 Å", "Ag": "6 Cl (2 at 2.69, 2 at 2.75 and 2 at 2.88 Å) [AgCl₆ octahedron, angles 76 to 109°]", "Be": "4 Cl at 1.98 to 2.12 Å [BeCl₄ tetrahedron, angles 104 to 113°]", "Cl1": "1 Be at 1.98 Å, 2 Ag at 2.75 and 2.88 Å and 1 Tl at 3.23 Å", "Cl2": "2 Be at 2.10 and 2.12 Å (129° apart) and 2 Tl at 3.40 and 3.41 Å", "Cl3": "1 Be at 1.99 Å, 1 Ag at 2.69 Å and 1 Tl at 3.19 Å"}, "shortest_distances_of_other_pairs_Å": {"Be–Be": 3.81, "Tl–Ag": 3.86}, "lowest_mixture_of_other_formulas": [{"formula": "TlBeCl3", "space_group": "C2/m", "share_of_atoms": 0.5, "formation_energy_eV_per_atom": -1.506, "structure_is_from": "OQMD"}, {"formula": "BeCl2", "space_group": "I4_1/acd", "share_of_atoms": 0.3, "formation_energy_eV_per_atom": -1.651, "structure_is_from": "the Materials Project"}, {"formula": "AgCl", "space_group": "Fm-3m", "share_of_atoms": 0.2, "formation_energy_eV_per_atom": -0.642, "structure_is_from": "the Materials Project"}], "energy_above_that_mixture_meV_per_atom": 24}, "structure": {"cell": {"a": 12.531, "b": 11.703, "c": 6.547, "beta": 104.92}, "sites": [["Tl", "4e", 0, 0.2008, 0.25], ["Ag", "4e", 0, 0.6245, 0.25], ["Be", "8f", 0.2178, 0.0829, 0.7712], ["Cl", "8f", 0.1195, 0.4311, 0.1522], ["Cl", "8f", 0.1467, 0.0237, 0.009], ["Cl", "8f", 0.1663, 0.2423, 0.7017]], "relaxed_in": "r²SCAN", "before_relaxation": {"source": "a calculated one from the Alexandria database", "space_group": "C2/c", "cell": {"a": 12.715, "b": 12.082, "c": 6.583, "beta": 105.41}, "sites": [["Tl", "4e", 0, 0.1967, 0.25], ["Ag", "4e", 0, 0.6233, 0.25], ["Be", "8f", 0.2196, 0.0822, 0.7796], ["Cl", "8f", 0.1183, 0.4269, 0.1447], ["Cl", "8f", 0.152, 0.0244, 0.02], ["Cl", "8f", 0.1627, 0.2344, 0.7035]]}}, "notes_on_the_results": {"notes": ["Through its 8 Cl, Tl shares edges with 2 Tl, 3 Ag and 4 Be, and corners with 4 Be. Through its 6 Cl, Ag shares edges with 3 Tl and 2 Ag, and corners with 6 Be. Through its 4 Cl, Be shares edges with 2 Tl, and corners with 2 Tl, 3 Ag and 2 Be (Be–Cl–Be 129°).", "No moments survive from a start with parallel spins.", "The band gap is indirect, from a point near k = (1, 0, −0.4) to a point near k = (0.27, 0, −0.23). The least direct gap lies at a point near k = (0.36, 0, −0.26). Here k is in the reciprocal axes of the conventional cell."]}, "run_times": {"relaxation_and_ground_state": ["The learned potential PET-MAD, first guess at the structure, which DFT may not use (20 atoms): 12 s on 4 vCPUs (Intel Xeon).", "Our DFT code, r²SCAN single point, 2 runs (20 atoms): 5 s (12 k-points) and 10 s (24 k-points, spin-polarised) on 4 vCPUs (AMD EPYC).", "Our DFT code, r²SCAN relaxation, 2 runs (20 atoms): 6 s (24 k-points, 6 steps) and 6 s (90 k-points, 2 steps) on 16 vCPUs (AMD EPYC).", "Our DFT code, r²SCAN single point with band energies, 2 runs (20 atoms, 24 k-points): 8 s (bands at 68 k-points) and 10 s (bands at 32 k-points) on 16 vCPUs.", "Our DFT code, r²SCAN+SOC single point with band energies, 2 runs (20 atoms, 12 k-points): 8 s (bands at 12 k-points) and 9 s (with a search for the band edges over many further k-points) on 16 vCPUs (AMD EPYC).", "Together these used 14 vCPU-minutes."]}}